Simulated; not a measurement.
{"material": "YPd", "structure_type": "space group Cmcm", "space_group": "Cmcm (63)", "method": "Plane-wave PAW DFT, on a perfect, fully ordered crystal. r²SCAN, PBEsol and RPBE each relaxed it at 0 K within its space group, and searched its primitive cell for a lower electronic or magnetic state. Each keeps its own lattice. The main method is r²SCAN, whose lattice and moments any further method takes, with no such search. Spin–orbit coupling is left out unless it's named. The linearised Boltzmann equation was solved with harmonic phonons and their couplings from density-functional perturbation theory. It leaves out thermal expansion, anharmonicity, defects, and scattering by other electrons or by spins. A mean resistivity is that of the mean conductivity. A mean free path is the Fermi surface's ρλ over the resistivity, unless it's weighted by the current.", "lab_check": "This method missed its lab check. At room temperature the main method differed from the measured phonon-limited resistivities of 10 compounds by a factor of 1.6 on average (7 too low). Studies of one compound can differ by 70%. It differed from 16 less certain values, most of which include defects' resistance, by a factor of 1.9 on average (15 too low).", "conventional_cell_by_method": {"r²SCAN": {"a_A": 3.7325, "b_A": 10.4854, "c_A": 4.5607}, "PBEsol": {"a_A": 3.6747, "b_A": 10.3929, "c_A": 4.5214}, "RPBE": {"a_A": 3.7807, "b_A": 10.6642, "c_A": 4.6264}}, "primitive_cell_in_r²SCAN": {"vectors_A": [[1.8662, -5.2427, 0.0], [1.8662, 5.2427, 0.0], [0.0, 0.0, 4.5607]], "fractional_sites": [["Y", 0.8629, 0.1371, 0.25], ["Y", 0.1371, 0.8629, 0.75], ["Pd", 0.5853, 0.4147, 0.25], ["Pd", 0.4147, 0.5853, 0.75]]}, "by_method": {"r²SCAN": {"resistivity_uohm_cm": {"295 K": {"along a": 15.2, "along b": 26.8, "along c": 10.8, "mean": 15.3}, "373 K": {"along a": 19.5, "along b": 34.3, "along c": 13.8, "mean": 19.6}, "673 K": {"along a": 35.8, "along b": 63.0, "along c": 25.6, "mean": 36.2}}, "at_295_K": {"mean_free_path_nm": {"along a": 8.02, "along b": 8.47, "along c": 8.09}, "current_weighted_mean_free_path_nm": {"along a": 8.9, "along b": 8.85, "along c": 8.72}}, "on_the_0_K_Fermi_surface": {"electron_phonon_coupling": 0.29, "transport_coupling": {"along a": 0.296, "along b": 0.302, "along c": 0.3}, "log_mean_phonon_meV": 11.0, "squared_plasma_energy_eV2": {"along a": 22.6, "along b": 13.1, "along c": 32.6}}}, "PBEsol": {"resistivity_uohm_cm": {"295 K": {"along a": 14.2, "along b": 24.4, "along c": 10.2, "mean": 14.3}, "373 K": {"along a": 18.2, "along b": 31.1, "along c": 13.0, "mean": 18.3}, "673 K": {"along a": 33.6, "along b": 57.4, "along c": 24.2, "mean": 33.9}}, "at_295_K": {"mean_free_path_nm": {"along a": 8.39, "along b": 8.81, "along c": 8.54}, "current_weighted_mean_free_path_nm": {"along a": 9.12, "along b": 9.13, "along c": 9.05}}, "on_the_0_K_Fermi_surface": {"electron_phonon_coupling": 0.265, "transport_coupling": {"along a": 0.275, "along b": 0.275, "along c": 0.273}, "log_mean_phonon_meV": 11.1, "squared_plasma_energy_eV2": {"along a": 22.4, "along b": 13.1, "along c": 31.3}}}, "RPBE": {"resistivity_uohm_cm": {"295 K": {"along a": 15.1, "along b": 24.6, "along c": 10.2, "mean": 14.7}, "373 K": {"along a": 19.3, "along b": 31.5, "along c": 13.1, "mean": 18.8}, "673 K": {"along a": 35.8, "along b": 58.5, "along c": 24.6, "mean": 35.0}}, "at_295_K": {"mean_free_path_nm": {"along a": 8.67, "along b": 9.15, "along c": 8.66}, "current_weighted_mean_free_path_nm": {"along a": 9.64, "along b": 9.57, "along c": 9.22}}, "on_the_0_K_Fermi_surface": {"electron_phonon_coupling": 0.254, "transport_coupling": {"along a": 0.254, "along b": 0.261, "along c": 0.26}, "log_mean_phonon_meV": 10.7, "squared_plasma_energy_eV2": {"along a": 19.6, "along b": 12.4, "along c": 29.7}}}, "r²SCAN with spin–orbit coupling": {"resistivity_uohm_cm": {"295 K": {"along a": 15.4, "along b": 27.2, "along c": 11.0, "mean": 15.6}, "373 K": {"along a": 19.8, "along b": 34.7, "along c": 14.1, "mean": 20.0}, "673 K": {"along a": 36.5, "along b": 64.1, "along c": 26.2, "mean": 36.9}}, "at_295_K": {"mean_free_path_nm": {"along a": 7.88, "along b": 8.4, "along c": 8.05}, "current_weighted_mean_free_path_nm": {"along a": 8.75, "along b": 8.78, "along c": 8.7}}, "on_the_0_K_Fermi_surface": {"electron_phonon_coupling": 0.29, "transport_coupling": {"along a": 0.297, "along b": 0.303, "along c": 0.299}, "log_mean_phonon_meV": 11.0, "squared_plasma_energy_eV2": {"along a": 22.4, "along b": 13.0, "along c": 31.7}}}}, "mean_resistivity_at_295_K": {"range_across_methods_as_percent_of_their_mean": 8.7, "over_copper's_in_the_same_functional": {"r²SCAN": 9.23, "PBEsol": 8.82, "RPBE": 7.86, "r²SCAN with spin–orbit coupling": 9.41}}, "convergence_in_r²SCAN_at_295_K": {"meshes": {"electrons": [16, 16, 12], "phonons": [4, 4, 3], "scattering": [16, 16, 12]}, "compared_with": "only a scattering mesh of half the divisions", "largest_change_of_the_resistivity_along_an_axis_percent": -0.4}, "run_times": ["r²SCAN relaxation of the crystal, with a search for lower electronic states, in the DFT code (4 atoms): 88 s on 32 vCPUs (AMD EPYC).", "PBEsol relaxation of the crystal, with a search for lower electronic states, in the DFT code (4 atoms): 47 s on 32 vCPUs (AMD EPYC).", "RPBE relaxation of the crystal, with a search for lower electronic states, in the DFT code (4 atoms): 75 s on 32 vCPUs (Intel Xeon).", "r²SCAN phonons and phonon-limited resistivity, in the DFT code, 2 runs (4 atoms): 82 to 109 s each on one H100.", "PBEsol phonons and phonon-limited resistivity, in the DFT code, 2 runs (4 atoms): 72 to 96 s each on one H100.", "RPBE phonons and phonon-limited resistivity, in the DFT code, 2 runs (4 atoms): 71 to 86 s each on one H100.", "r²SCAN with spin–orbit coupling phonons and phonon-limited resistivity, in the DFT code, 2 runs (4 atoms): 250 to 265 s each on one H100."]}